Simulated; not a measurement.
{"formula": "K2Be2SnF8", "space_group": "R-3m", "property": "effective masses", "method": {"name": "r²SCAN without spin–orbit coupling or phonons, as the bare bands' conductivity masses, averaged over each edge's carriers at 300 K", "program": "The DFT code and BoltzTraP2 26.3.1", "known_error": "We have no test on bands as narrow as its holes', whose masses depend strongly on the functional, and whose real carriers often hop as small polarons, while in our tests the electrons' masses of 12 semiconductors were 8% off HSE06's."}, "notes": ["A carrier's mass is the harmonic mean over directions.", "The distance to the next band is the least at one k-point, among the states within 0.1 eV of the edge.", "Spin–orbit coupling on its heavy atoms can change the masses markedly.", "Coordinates of k are in the reciprocal axes of the conventional cell.", "The remaining notes are on the crystal's structure and ground state.", "The gap of a halide in r²SCAN is typically 25 to 35% too narrow, by our tests."], "structure": {"cell": {"a": 5.384, "c": 20.339}, "sites": [["K", "6c", 0, 0, 0.2018], ["Be", "6c", 0, 0, 0.401], ["Sn", "3a", 0, 0, 0], ["F", "6c", 0, 0, 0.3259], ["F", "18h", 0.1574, 0.8426, 0.5733]], "relaxed_in": "r²SCAN", "starting_structure": "a calculated one, made by putting other elements into a structure from the Materials Project or the Crystallography Open Database and relaxing it with the learned potential PET-OMat"}, "values": {"electron_mass_mₑ": 1.5, "electron_masses_by_direction_mₑ": {"in the ab plane": 1.3, "along c": 2.2}, "electron_density_of_states_mass_mₑ": 3.1, "effective_density_of_conduction_states_at_300_K_per_cm3": 1.3e+20, "conduction_bottom_at": "zone-boundary point k = (0.5, 0, 0.5)", "distance_to_the_next_conduction_band_eV": 0.81, "hole_mass_mₑ": 4.9, "hole_masses_by_direction_mₑ": {"in the ab plane": 3.7, "along c": 14}, "hole_density_of_states_mass_mₑ": 14, "effective_density_of_valence_states_at_300_K_per_cm3": 1.3e+21, "valence_top_at": "near k = (0.3, 0.39, 0.51)", "distance_to_the_next_valence_band_eV": 1.72}, "ground_state": {"method": "r²SCAN", "program": "dft", "energy_above_hull_meV_per_atom": 19, "magnetic_order": "none"}, "notes_on_the_results": {"notes": ["The valence band comes within 0.02 eV of its top at a point near k = (0.25, 0.38, 1) too."]}, "run_times": {"this_property": ["r²SCAN single point with band energies, 2 runs (13 atoms, 108 k-points): 9 s (bands at 1 k-point) and 17 s (bands at 40 k-points) on 4 vCPUs (Intel Xeon).", "r²SCAN single point with band energies, 4 runs (13 atoms, 108 k-points): from 5 s (bands at 208 k-points) to 14 s (bands at 320 k-points) on 16 vCPUs, summing to 43 s.", "BoltzTraP2, band interpolation and Boltzmann transport (13 atoms, 2 bands, 453 irreducible k-points): 6 s on 4 vCPUs (AMD EPYC).", "Together these used 14 vCPU-minutes."]}}